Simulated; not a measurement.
{"formula": "KFe2As2", "space_group": "I4/mmm", "property": "altermagnetism and spin splitting", "method": {"name": "r²SCAN", "program": "dft", "known_error": "Its classing of a given order agreed with a second analysis for all 137 antiferromagnets in our tests, so it is as sure as the calculated order and structure."}, "notes": ["The remaining notes are on the crystal's structure and ground state.", "In square sheets of Fe in tetrahedra, r²SCAN gives moments that are too large, and often a gap. Real crystals with such sheets are mostly metals, with smaller moments or, as in FeSe and LiFeAs, no magnetic order.", "r²SCAN can choose the wrong magnetic order, or give one to a crystal that really has none."], "caution": "The crystal's structure or ground state is in some doubt; see the notes after the results.", "structure": {"cell": {"a": 3.928, "c": 14.02}, "sites": [["K", "2a", 0, 0, 0], ["Fe", "4d", 0, 0.5, 0.25], ["As", "4e", 0, 0, 0.3516]], "relaxed_in": "r²SCAN", "starting_structure": "a calculated one from the Materials Project"}, "values": {"is_altermagnet": false, "largest_spin_moment_within_a_sphere_μB": 2.94}, "ground_state": {"method": "r²SCAN", "program": "dft", "energy_above_hull_meV_per_atom": 0, "magnetic_order": "antiferromagnetic"}, "notes_on_the_results": {"notes": ["In the calculated order, spins are opposed in 3/4 of the Fe–Fe pairs at 2.78 Å and in half at 3.93 Å. The real crystal's pattern can be another.", "It isn't an altermagnet, since a translation takes one spin's atoms to the other's, which makes the two spins' bands the same at every k-point. None of the orders that were searched is one.", "The remaining notes are on the crystal's structure and ground state.", "In its magnetic order, a distortion strains the crystal by up to 1.7% and shifts atoms by up to 0.06 Å, which is averaged out in the structure that is given."]}}